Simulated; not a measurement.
{"formula": "MnTi5Te10", "space_group": "P-1", "property": "relaxed structure and formation energy", "method": {"name": "r²SCAN+rVV10", "program": "dft"}, "notes": ["A learned potential took the relaxation's first steps, and DFT finished it. No distortion of lower symmetry was looked for, except any that an order of spins or orbitals brings, so the crystal may be unstable against one.", "The values with spin–orbit coupling rest on a further run, with no atom moved and the spins started along c. All the others leave it out.", "The hull is built from a list of measured and predicted phases of these elements, in the same method. Most of those were relaxed by a learned potential and then loosely by DFT, which in a few left the potential's cell as it was.", "In our tests the cohesive energies of 22 transition metals missed by 0.4 eV per atom on average, and a compound carries its elements' errors in proportion.", "The states at the Fermi level are averaged over about 0.1 eV.", "A label such as Ti1 counts that element's sites, in the structure's order.", "The formation energy is relative to antiferromagnetic δ-Mn (lower in r²SCAN+rVV10 than its usual form), ω-Ti (lower in r²SCAN+rVV10 than its usual form) and trigonal Te.", "Our list of phases has no other structure of this formula, so none was compared.", "r²SCAN+rVV10 can give a metal moments that are too large, or that the real one lacks, and can choose the wrong order."], "caution": "Some of these results are doubtful; see the notes after them.", "structure": {"cell": {"a": 6.66, "b": 7.637, "c": 9.346, "alpha": 107.53, "beta": 110.6, "gamma": 90.29}, "sites": [["Mn", "1a", 0, 0, 0], ["Ti", "1e", 0.5, 0.5, 0], ["Ti", "2i", 0.0928, 0.7074, 0.2001], ["Ti", "2i", 0.3122, 0.1019, 0.6006], ["Te", "2i", 0.0196, 0.9396, 0.6939], ["Te", "2i", 0.1848, 0.4495, 0.6987], ["Te", "2i", 0.2221, 0.3557, 0.1097], ["Te", "2i", 0.3884, 0.853, 0.0962], ["Te", "2i", 0.4127, 0.7455, 0.5002]], "relaxed_in": "r²SCAN+rVV10", "before_relaxation": {"source": "a guess, made by putting other elements into another crystal's structure, and relaxing or resizing it with learned potentials", "space_group": "P-1", "cell": {"a": 6.706, "b": 7.733, "c": 9.453, "alpha": 107.74, "beta": 110.51, "gamma": 90.25}, "sites": [["Mn", "1a", 0, 0, 0], ["Ti", "1e", 0.5, 0.5, 0], ["Ti", "2i", 0.092, 0.7051, 0.2026], ["Ti", "2i", 0.3112, 0.0998, 0.5993], ["Te", "2i", 0.0186, 0.9426, 0.693], ["Te", "2i", 0.1875, 0.4468, 0.7002], ["Te", "2i", 0.22, 0.3564, 0.1058], ["Te", "2i", 0.3868, 0.8493, 0.0985], ["Te", "2i", 0.4128, 0.7486, 0.4997]]}}, "values": {"formation_energy_eV_per_atom": -0.808, "energy_above_hull_meV_per_atom": 6, "cohesive_energy_eV_per_atom": 4.13, "band_gap_eV": 0.0, "states_at_fermi_level_per_eV_per_atom": 0.51, "unenhanced_sommerfeld_coefficient_mJ_per_K2_per_mol_of_atoms": 1.19, "density_g_per_cm3": 6.19, "volume_Å3_per_atom": 26.31, "magnetic_order": "ferrimagnetic", "kind_of_order_is_decided_in_this_method": false, "net_moment_μB_per_formula_unit": 2.8, "formation_energy_with_spin_orbit_eV_per_atom": -0.803, "band_gap_with_spin_orbit_eV": 0.0, "states_at_fermi_level_with_spin_orbit_per_eV_per_atom": 0.51, "dimensions_of_bonding": 3, "is_polar": false, "nearest_neighbours_Å": {"Ti–Te": 2.73, "Mn–Te": 2.79}, "neighbours": {"Mn": "6 Te (2 at 2.79, 2 at 2.80 and 2 at 2.81 Å) and 2 Ti at 3.25 Å [MnTe₆ octahedron]", "Ti1 and Ti3": "6 Te at 2.73 to 2.81 Å [TiTe₆ octahedron, angles 85 to 95°]", "Ti2": "6 Te at 2.76 to 2.83 Å and 1 Mn at 3.25 Å [TiTe₆ octahedron, angles 84 to 93°]", "Te1, Te3 and Te4": "3 Ti at 2.75 to 2.83 Å and 1 Mn at 2.79 to 2.81 Å", "Te2 and Te5": "3 Ti at 2.73 to 2.79 Å"}, "shortest_distances_of_other_pairs_Å": {"Ti–Ti": 3.72}, "lowest_mixture_of_other_formulas": [{"formula": "TiTe2", "space_group": "P-3m1", "share_of_atoms": 0.562, "formation_energy_eV_per_atom": -0.83, "structure_is_from": "the Materials Project"}, {"formula": "MnTi2Te4", "space_group": "C2/m", "share_of_atoms": 0.438, "formation_energy_eV_per_atom": -0.793, "structure_is_by_analogy": true}], "energy_above_that_mixture_meV_per_atom": 6}, "notes_on_the_results": {"notes": ["Through its 6 Te, Mn shares faces with 2 Ti, and corners with 12 Ti. Through its 6 Te, Ti1 shares edges with 6 Ti, and corners with 4 Mn. Through its 6 Te, Ti2 shares a face with 1 Mn, edges with 6 Ti, and a corner with 1 Mn. Through its 6 Te, Ti3 shares edges with 6 Ti, and corners with 3 Mn.", "The relaxed crystal is itself among the listed phases, one built by analogy with a form of LiTi₅Te₁₀.", "The magnetic order is undecided, since the lowest states are too close to rank with confidence."], "on_the_method": {"known_error": "On compounds with a large volume per atom in our tests, it missed measured formation enthalpies by 0.06 eV per atom and volumes by 1.7% on average. Its competing phases and elements may have used any of our builds. Put on one zero, their energies agreed within 0.13 meV per atom in nine of ten, but about one magnetic run in fifty ended in another state."}}, "run_times": {"relaxation_and_ground_state": ["The learned potential PET-OMat, first guess at the structure, which DFT may not use (16 atoms): 7 s on 4 vCPUs (AMD EPYC).", "r²SCAN+rVV10 single point, 2 runs (16 atoms, spin-polarised): 2.4 min (120 k-points, light settings) and 5.4 min (36 k-points) on 16 vCPUs (AMD EPYC).", "r²SCAN+rVV10 relaxation, 3 runs (spin-polarised): from 71 s (16 atoms, 96 k-points, 6 steps) to 4.7 min (64 atoms, 30 k-points, 4 steps) on 16 vCPUs (AMD EPYC), summing to 7.7 min.", "r²SCAN+rVV10 single point, 19 runs (spin-polarised): from 25 s (16 atoms, 120 k-points, light settings) to 9.6 min (64 atoms, 128 k-points) on 16 vCPUs (AMD EPYC), summing to 28 min.", "r²SCAN+rVV10 single point with band energies (16 atoms, 512 k-points, bands at 329 k-points, spin-polarised): 3.6 min on 16 vCPUs (AMD EPYC).", "r²SCAN+rVV10 single point with density of states (16 atoms, 48 k-points, 384-point k-mesh for the density of states, spin-polarised): 39 s on 16 vCPUs (AMD EPYC).", "r²SCAN+rVV10+SOC single point with density of states (16 atoms, 48 k-points, 384-point k-mesh for the density of states): 3.5 min on 16 vCPUs (AMD EPYC).", "Together these used 14 vCPU-hours."]}}